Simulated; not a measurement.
{"property": "hyperfine couplings of a paramagnetic defect, as ESR and ENDOR would see them", "host": "silicon", "formula": "Si", "defect": "Au on a site of Si next to an interstitial Mn", "symbol": "Au_Si–Mn_i", "charge": 1, "spin_S": "3/2", "method": "Every coupling is calculated by DFT, and not measured, in the plane-wave PAW program VASP 6.6.1 (a patched build), with the tensors as in Szász, Hornos, Marsman and Gali (Phys. Rev. B 88, 075202). Each is under its method's name: the screened hybrid HSE06; DD-PBE0, an unscreened hybrid with a share of 1/ε∞ = 0.089 of exact exchange (with ε∞ from HSE06 in our DFT code); the meta-GGA r²SCAN; or the GGA PBEsol. With less exact exchange a trapped carrier tends to spread further. The cell has 216 sites, on r²SCAN's lattice from our DFT code, with the Γ point alone, a cutoff of 400 eV and the PAW files Au, Mn_pv and Si_GW. The starting structure and the spin came from an earlier search over sites, shapes and spins, in r²SCAN and HSE06 in our DFT code. HSE06 relaxed it at that spin, aiming at forces under 0.05 eV/Å. Each method was then made self-consistent at that one structure and spin, from HSE06's orbitals. To show the one k-point's error, which is probably smaller in the hybrids, PBEsol was also run on a 2×2×2 Monkhorst–Pack mesh. The contact term includes VASP's perturbative term for the core's polarisation at Au and Mn, which VASP finds with a GGA's potential in every method. It leaves out the frozen core's polarisation at Si. No quadrupole coupling is given for Au, as the field gradient there depends too much on the PAW file or on spin–orbit coupling. No zero-field splitting is given, since this method can't give one for spins on heavier atoms or on separate anions. The calculation is scalar-relativistic, with no spin–orbit coupling, and so has no g shift and no orbital term. It has no vibrations either. Nuclear spins, moments and abundances are from EasySpin's table, after Stone (IAEA INDC(NDS)-0658 and 0650).", "lab_check": "For transition-metal guests' own nuclei, the method missed its check against 28 measured couplings: HSE06's median error in a coupling's size was 39%, with 8 within 30%. DD-PBE0's was 39%, r²SCAN's 51% and PBEsol's 48%. Even the 16 d³ and d⁵ ions of V to Fe, which have little orbital moment, were all too small in size in HSE06, by 30 to 57%. The 5 d⁷ and d⁸ ions of Co, Ni and Cu, whose orbital term is left out, were all too large, by 15 to 216%. For nuclei other than transition-metal guests' own, the method passed its check against 73 measured couplings of 45 centres: HSE06's median error in a coupling's size was 7%, with 65 within 30%. DD-PBE0's was 7%, r²SCAN's 10% and PBEsol's 19%. HSE06's median error in 16 measured quadrupole couplings' sizes was 8%, and 58 of 71 centres had the point group of their source's model. Signs weren't checked, and many of the measured values were read from abstracts or from others' tables. Another 8 measured centres have no finished calculation.", "known_error": "In tests in HSE06 on a few centres, the largest coupling of the atom with the most spin changed by up to 7% in a cell twice as large (5 centres, in SiC, AlN, Si₃N₄ and HfO₂), by up to 3% with a higher cutoff and finer grids (9 centres), and by under 1% when relaxed further (10). In the first two of those tests, weaker couplings changed by up to 11% and 6%. All of those were at the Γ point. For five more centres in smaller cells of InGaZnO₄, In₂O₃ and ZnO, three of them at a mean-value point, the higher cutoff and finer grids changed none by over 4%. In narrower gaps the spin reaches further, and the errors are larger: for Se⁺ in Si, in PBEsol, 512 sites on a mesh changed the nearest Si's coupling by about 20%, and a weaker one by over a factor of two. Each PAW file was tested on a few small radicals or free ions, against all-electron X2C in PySCF in the same functional, with the coupling's operator by our own code. Each isotope below has VASP's error in a for the worst test with s-like spin, and for the worst with pure p or d spin, whose a comes from polarisation alone, where there was such a test. Those errors are percentages of the all-electron HSE06 value, and a positive one lies on the side away from zero. With p or d spin, much of r²SCAN's and PBEsol's difference from HSE06 in a is this error in the core's treatment, so b and the atoms' spins compare the functionals more fairly. The field gradients weren't tested in that way. Quadrupole couplings of B, Zn, Ga, Ge and In may be somewhat off. Searching 61 defects again, with three times the random moves, found a lower state at 7 of their 183 stable charges (4%).", "definitions": "Couplings are for H = S·A·I, with the state's whole spin S, and include the sign of the isotope's magnetic moment. The isotropic part a is the contact term. The axial part b is half of the dipolar principal value of largest size, so an axial tensor has a + 2b along its axis and a − b across it. At g = 2, 28.0 MHz splits a line by 1 mT. Vzz is the electric field gradient's principal value of largest size, and η is |Vxx − Vyy|/|Vzz|. In the methods other than HSE06, b and Vzz are from the principal values whose axes lie nearest to HSE06's. An atom's spin is the net spin, in electrons, of all the space that is nearer to it than to any other atom, so a vacancy's is shared among its neighbours. The parts by angular momentum are those within its PAW sphere, which misses much of a diffuse orbital and can take in some of a neighbour's. Places are in Å from the defect's middle. They and the axes are in the Cartesian frame of the primitive cell below. A small v is a vacancy.", "notes": ["Another state, with S = 5/2, was relaxed too, and in HSE06 lies 0.28 eV above this one.", "In HSE06 the opposed spins add to -1.27, with up to -0.26 on one atom. If that is a further unpaired electron, and not just polarisation, one determinant isn't a pure spin state, and these couplings lack the projection on to one, which can change them by a third or more.", "In PBEsol the largest coupling of the atom with the most spin differs between the one k-point and the mesh by 30% of the larger, so the other methods' values may be rough too.", "Spin lies in the d shell of Au and Mn. Except in high-spin d⁵ and octahedral d³, the missing orbital term can change its couplings by up to a factor of three, or even their sign."], "structure_in_HSE06": {"in_words": "One Au lies on a 4-fold site of Si, with 4 Si at 2.34 to 2.50 Å and 1 Mn at 2.57 Å. One Mn lies between the sites, with 9 Si at 2.51 to 2.77 Å and 1 Au at 2.57 Å. Those two atoms are 2.57 Å apart.", "atoms_as_element_x_y_z_spin": ["Au 0.74 0.74 -0.74 -0.26", "Mn -0.74 -0.74 0.74 4.10", "Si 2.09 2.09 -2.09 -0.03", "Si -0.79 1.98 0.79 -0.18", "Si 1.98 -0.79 0.79 -0.18", "Si -0.79 -0.79 -1.98 -0.18", "Si -2.20 0.68 2.20 0.04", "Si 0.68 -2.20 2.20 0.04", "Si -2.20 -2.20 -0.69 0.04", "Si -0.75 -0.75 3.51 0.02", "Si -3.51 -0.75 0.75 0.02", "Si -0.75 -3.51 0.75 0.02"]}, "spin_on_all_atoms_by_element": {"HSE06": {"Au": -0.26, "Mn": 4.1, "Si": -0.84}, "DD-PBE0": {"Au": -0.19, "Mn": 3.63, "Si": -0.43}, "r²SCAN": {"Au": -0.21, "Mn": 3.73, "Si": -0.53}, "PBEsol": {"Au": -0.11, "Mn": 2.94, "Si": 0.17}, "PBEsol on the mesh": {"Au": -0.14, "Mn": 3.12, "Si": 0.01}}, "isotopes": {"⁵⁵Mn": {"I": "5/2", "γ/2π_MHz/T": 10.529, "Q_barn": 0.33, "natural_abundance_percent": 100.0, "tests_on_radicals": {"with pure d spin": {"all_electron_a_in_HSE06_MHz": -291, "VASP's_error_percent": {"HSE06": -9, "r²SCAN": 13, "PBEsol": 0}}}}, "¹⁹⁷Au": {"I": "3/2", "γ/2π_MHz/T": 0.741, "Q_barn": 0.547, "natural_abundance_percent": 100.0, "tests_on_radicals": {"with pure d spin": {"all_electron_a_in_HSE06_MHz": -179, "VASP's_error_percent": {"HSE06": -9, "PBEsol": 14}}, "with s-like spin": {"all_electron_a_in_HSE06_MHz": 2786, "VASP's_error_percent": {"HSE06": 5, "r²SCAN": 8, "PBEsol": 12}}, "VASP's_error_in_b_in_HSE06_percent": 25}}, "²⁹Si": {"I": "1/2", "γ/2π_MHz/T": -8.465, "natural_abundance_percent": 4.6832, "tests_on_radicals": {"with s-like spin": {"all_electron_a_in_HSE06_MHz": -416, "VASP's_error_percent": {"HSE06": 1, "r²SCAN": -5, "PBEsol": 2}}, "with pure p spin": {"all_electron_a_in_HSE06_MHz": -145, "VASP's_error_percent": {"HSE06": 3, "r²SCAN": -15, "PBEsol": 8}}, "VASP's_error_in_b_in_HSE06_percent": -1}}}, "about_the_shells": "No symmetry was imposed on the runs. The approximate point group has those of the crystal's operations that keep the nearby atoms within 0.07 Å (0.2 Å in a flexible network, if its bonds match), and the main spins and their couplings within 15%, in HSE06 or on a mesh if one was run. Spins and tensors are averaged over it, since the supercell and its k-point often have less symmetry than the defect. Where they split like nuclei by more than that, the group found is too low. A shell is the nuclei of one element that lie about as far from the defect's middle and whose principal values match within about 5% of the largest, by symmetry or by chance. Its values are their mean, and its place, neighbours and axis are those of one of them. Only the defect's own atoms, those with the most spin and the most strongly coupled are given, and none that lies nearly as close to the defect's image in the next cell. The values are for one frozen structure, whose spin can be gathered on fewer atoms than ESR finds. A real centre that hops or tunnels between like distortions shows their average, and one on another of the host's sites may differ.", "approximate_point_group": "C3v", "shells": [{"nucleus": "⁵⁵Mn", "count": 1, "role": "the defect's own and the one with the most spin in HSE06", "place_Å": "-0.74 -0.74 0.74", "neighbours": "9 Si at 2.51 to 2.77 Å and 1 Au at 2.57 Å", "spin_on_each_atom": {"HSE06": 4.098, "DD-PBE0": 3.627, "r²SCAN": 3.734, "PBEsol": 2.936, "PBEsol on the mesh": 3.123}, "spin_in_its_sphere_in_HSE06": {"s": 0.039, "p": 0.029, "d": 3.919}, "isotropic_a_MHz": {"HSE06": -79.4, "DD-PBE0": -50.1, "r²SCAN": 7.78, "PBEsol": -23.0, "PBEsol on the mesh": -40.9}, "core's_part_of_a_in_HSE06_MHz": -335, "axial_b_MHz": {"HSE06": -1.34, "DD-PBE0": -6.57, "r²SCAN": -4.6, "PBEsol": -10.3, "PBEsol on the mesh": -10.6}, "principal_values_in_HSE06_MHz": [-82.1, -78.1, -78.1], "axis_of_b_in_HSE06": "0.58 0.58 -0.58", "quadrupole_coupling_eQVzz/h_MHz": {"HSE06": -29.2, "DD-PBE0": -32.4, "r²SCAN": -30.7, "PBEsol": -27.3, "PBEsol on the mesh": -29.4}, "η_in_HSE06": 0.0}, {"nucleus": "¹⁹⁷Au", "count": 1, "role": "the defect's own", "place_Å": "0.74 0.74 -0.74", "from_the_nearest_atom_with_the_most_spin_Å": 2.57, "neighbours": "4 Si at 2.34 to 2.50 Å and 1 Mn at 2.57 Å", "spin_on_each_atom": {"HSE06": -0.259, "DD-PBE0": -0.193, "r²SCAN": -0.209, "PBEsol": -0.108, "PBEsol on the mesh": -0.137}, "spin_in_its_sphere_in_HSE06": {"s": 0.005, "p": -0.114, "d": -0.072}, "isotropic_a_MHz": {"HSE06": 21.1, "DD-PBE0": 21.0, "r²SCAN": 24.7, "PBEsol": 21.2, "PBEsol on the mesh": 14.4}, "core's_part_of_a_in_HSE06_MHz": 3.15, "axial_b_MHz": {"HSE06": 3.41, "DD-PBE0": 2.69, "r²SCAN": 2.7, "PBEsol": 1.95, "PBEsol on the mesh": 2.02}, "principal_values_in_HSE06_MHz": [28.0, 17.7, 17.7], "axis_of_b_in_HSE06": "0.58 0.58 -0.58"}, {"nucleus": "²⁹Si", "count": 3, "place_Å": "1.98 -0.79 0.79", "from_the_nearest_atom_with_the_most_spin_Å": 2.72, "neighbours": "3 Si at 2.35 to 2.37 Å, 1 Au at 2.50 Å and 1 Mn at 2.72 Å", "spin_on_each_atom": {"HSE06": -0.182, "DD-PBE0": -0.123, "r²SCAN": -0.137, "PBEsol": -0.057, "PBEsol on the mesh": -0.074}, "spin_in_its_sphere_in_HSE06": {"s": -0.01, "p": -0.074}, "isotropic_a_MHz": {"HSE06": 26.1, "DD-PBE0": 19.6, "r²SCAN": 23.8, "PBEsol": 14.8, "PBEsol on the mesh": 16.6}, "axial_b_MHz": {"HSE06": 8.52, "DD-PBE0": 6.62, "r²SCAN": 7.1, "PBEsol": 4.43, "PBEsol on the mesh": 4.81}, "principal_values_in_HSE06_MHz": [43.2, 19.5, 15.7], "axis_of_b_in_HSE06": "0.73 -0.48 0.48"}, {"nucleus": "²⁹Si", "count": 3, "place_Å": "-0.75 -3.51 0.75", "from_the_nearest_atom_with_the_most_spin_Å": 2.77, "neighbours": "4 Si at 2.35 to 2.42 Å and 1 Mn at 2.77 Å", "spin_on_each_atom": {"HSE06": 0.024, "DD-PBE0": 0.031, "r²SCAN": 0.029, "PBEsol": 0.031, "PBEsol on the mesh": 0.034}, "spin_in_its_sphere_in_HSE06": {"s": 0.002, "p": 0.007, "d": 0.001}, "isotropic_a_MHz": {"HSE06": -5.29, "DD-PBE0": -4.22, "r²SCAN": -5.09, "PBEsol": -2.68, "PBEsol on the mesh": -3.63}, "axial_b_MHz": {"HSE06": -1.39, "DD-PBE0": -1.64, "r²SCAN": -1.67, "PBEsol": -1.6, "PBEsol on the mesh": -1.63}, "principal_values_in_HSE06_MHz": [-8.08, -4.24, -3.55], "axis_of_b_in_HSE06": "0.71 0.00 0.71"}, {"nucleus": "²⁹Si", "count": 6, "place_Å": "4.70 -3.46 0.74", "from_the_nearest_atom_with_the_most_spin_Å": 6.08, "neighbours": "4 Si at 2.35 to 2.37 Å", "spin_on_each_atom": {"HSE06": -0.027, "DD-PBE0": -0.024, "r²SCAN": -0.025, "PBEsol": -0.017, "PBEsol on the mesh": -0.019}, "spin_in_its_sphere_in_HSE06": {"s": -0.002, "p": -0.011, "d": -0.001}, "isotropic_a_MHz": {"HSE06": 4.79, "DD-PBE0": 3.75, "r²SCAN": 5.13, "PBEsol": 2.89, "PBEsol on the mesh": 4.08}, "axial_b_MHz": {"HSE06": 1.26, "DD-PBE0": 1.1, "r²SCAN": 1.16, "PBEsol": 0.81, "PBEsol on the mesh": 0.8}, "principal_values_in_HSE06_MHz": [7.32, 3.64, 3.41], "axis_of_b_in_HSE06": "-0.61 0.62 -0.50"}, {"nucleus": "²⁹Si", "count": 3, "place_Å": "-3.55 -3.55 -2.03", "from_the_nearest_atom_with_the_most_spin_Å": 4.84, "neighbours": "4 Si at 2.34 to 2.35 Å", "spin_on_each_atom": {"HSE06": 0.005, "DD-PBE0": 0.018, "r²SCAN": 0.017, "PBEsol": 0.029, "PBEsol on the mesh": 0.026}, "spin_in_its_sphere_in_HSE06": {"s": 0.002, "p": 0.001}, "isotropic_a_MHz": {"HSE06": -6.24, "DD-PBE0": -8.03, "r²SCAN": -9.02, "PBEsol": -8.56, "PBEsol on the mesh": -8.47}, "axial_b_MHz": {"HSE06": -0.32, "DD-PBE0": -0.87, "r²SCAN": -0.84, "PBEsol": -1.27, "PBEsol on the mesh": -1.13}, "principal_values_in_HSE06_MHz": [-6.89, -5.94, -5.89], "axis_of_b_in_HSE06": "0.55 0.55 0.63"}, {"nucleus": "²⁹Si", "count": 3, "place_Å": "-2.20 0.68 2.20", "from_the_nearest_atom_with_the_most_spin_Å": 2.51, "neighbours": "4 Si at 2.34 to 2.42 Å and 1 Mn at 2.51 Å", "spin_on_each_atom": {"HSE06": 0.042, "DD-PBE0": 0.063, "r²SCAN": 0.059, "PBEsol": 0.084, "PBEsol on the mesh": 0.08}, "spin_in_its_sphere_in_HSE06": {"s": -0.001, "p": 0.011, "d": 0.003}, "isotropic_a_MHz": {"HSE06": 2.36, "DD-PBE0": 3.0, "r²SCAN": 0.77, "PBEsol": 2.23, "PBEsol on the mesh": 1.49}, "axial_b_MHz": {"HSE06": 1.79, "DD-PBE0": 2.05, "r²SCAN": 2.13, "PBEsol": 2.11, "PBEsol on the mesh": 1.96}, "principal_values_in_HSE06_MHz": [5.94, 0.64, 0.5], "axis_of_b_in_HSE06": "0.60 -0.53 -0.60"}, {"nucleus": "²⁹Si", "count": 3, "place_Å": "0.65 3.39 -3.39", "from_the_nearest_atom_with_the_most_spin_Å": 6.01, "neighbours": "4 Si at 2.33 to 2.36 Å", "spin_on_each_atom": {"HSE06": -0.021, "DD-PBE0": -0.018, "r²SCAN": -0.021, "PBEsol": -0.011, "PBEsol on the mesh": -0.014}, "spin_in_its_sphere_in_HSE06": {"s": -0.001, "p": -0.01}, "isotropic_a_MHz": {"HSE06": 3.49, "DD-PBE0": 2.51, "r²SCAN": 3.95, "PBEsol": 1.35, "PBEsol on the mesh": 2.25}, "axial_b_MHz": {"HSE06": 1.08, "DD-PBE0": 0.97, "r²SCAN": 1.06, "PBEsol": 0.71, "PBEsol on the mesh": 0.74}, "principal_values_in_HSE06_MHz": [5.66, 2.55, 2.27], "axis_of_b_in_HSE06": "0.65 -0.54 0.54"}], "agreement_between_methods": {"about": "Each is against HSE06. The overlap is 1 − Σ|s − s′|/Σ(|s| + |s′|) over all atoms, and is 1 where their spins are the same. The counts and the mean are over the shells above that have a principal value of 5 MHz or more in HSE06, and the mean is of the changes' sizes, in the principal value whose axis lies nearest to that of HSE06's largest.", "DD-PBE0": {"overlap_of_the_atoms'_spins": 0.91, "shells_with_the_same_sign_of_a": "8 of 8", "same_strongest_shell": true, "mean_change_in_the_largest_principal_value_percent": 20}, "r²SCAN": {"overlap_of_the_atoms'_spins": 0.93, "shells_with_the_same_sign_of_a": "7 of 8", "same_strongest_shell": false, "mean_change_in_the_largest_principal_value_percent": 25}, "PBEsol": {"overlap_of_the_atoms'_spins": 0.77, "shells_with_the_same_sign_of_a": "8 of 8", "same_strongest_shell": true, "mean_change_in_the_largest_principal_value_percent": 36}}, "host_crystal": {"space_group": "Fd-3m", "primitive_cell_Å": ["0.0000 2.7221 -2.7221", "-2.7221 -2.7221 0.0000", "0.0000 2.7221 2.7221"], "supercell_matrix": [[-3, -6, -3], [-3, 0, 3], [-3, 0, -3]], "nearest_image_Å": 16.3}, "run_times": ["a rough start in PBEsol or PBEsol+U, an HSE06 relaxation, and the couplings in HSE06 and then in the three other methods, and in PBEsol on a mesh, in VASP (217 atoms): 5,161 s on 32 vCPUs (Intel Xeon).", "a rough start in PBEsol or PBEsol+U and an HSE06 relaxation of the other state, in VASP (217 atoms): 12,859 s on 32 vCPUs (AMD EPYC)."]}